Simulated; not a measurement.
{"formula": "V5Si3", "space_group": "I4/mcm", "property": "relaxed structure and formation energy", "method": {"name": "r²SCAN", "program": "dft", "known_error": "On alloys and other crystals with few anions or none in our tests, it missed measured formation enthalpies by 0.05 eV per atom and volumes by 1.5% on average."}, "notes": ["A learned potential took the relaxation's first steps, and DFT finished it. No distortion of lower symmetry was looked for, except any that an order of spins or orbitals brings, so the crystal may be unstable against one.", "The hull is built from a list of measured and predicted phases of these elements, in the same method. Most of those were relaxed by a learned potential and then loosely by DFT, which in a few left the potential's cell as it was.", "In our tests the cohesive energies of 22 transition metals missed by 0.4 eV per atom on average, and a compound carries its elements' errors in proportion.", "The states at the Fermi level are averaged over about 0.1 eV.", "A label such as V1 counts that element's sites, in the structure's order.", "The formation energy is relative to bcc V and diamond Si.", "The relaxed crystal is itself among the listed phases, one from the Materials Project."], "structure": {"cell": {"a": 9.35, "c": 4.697}, "sites": [["V", "4b", 0, 0.5, 0.25], ["V", "16k", 0.0745, 0.2246, 0], ["Si", "4a", 0, 0, 0.25], ["Si", "8h", 0.1659, 0.6659, 0]], "relaxed_in": "r²SCAN", "before_relaxation": {"source": "a measured one from the Crystallography Open Database", "space_group": "I4/mcm", "cell": {"a": 9.429, "c": 4.756}, "sites": [["V", "4b", 0, 0.5, 0.25], ["V", "16k", 0.074, 0.223, 0], ["Si", "4a", 0, 0, 0.25], ["Si", "8h", 0.17, 0.67, 0]]}}, "values": {"formation_energy_eV_per_atom": -0.622, "energy_above_hull_meV_per_atom": 0, "cohesive_energy_eV_per_atom": 5.29, "band_gap_eV": 0.0, "states_at_fermi_level_per_eV_per_atom": 0.58, "unenhanced_sommerfeld_coefficient_mJ_per_K2_per_mol_of_atoms": 1.36, "density_g_per_cm3": 5.48, "volume_Å3_per_atom": 12.83, "magnetic_order": "none", "dimensions_of_bonding": 3, "is_polar": false, "nearest_neighbours_Å": {"Si–Si": 2.35, "V–V": 2.35, "V–Si": 2.47}, "neighbours": {"V1": "10 V (2 at 2.35 and 8 at 2.91 Å) and 4 Si at 2.49 Å", "V2": "6 Si at 2.47 to 2.70 Å and 9 V at 2.66 to 3.13 Å", "Si1": "2 Si at 2.35 Å and 8 V at 2.50 Å", "Si2": "10 V (2 at 2.47, 4 at 2.49 and 4 at 2.70 Å)"}, "lowest_mixture_of_other_formulas": [{"formula": "V6Si5", "space_group": "Ibam", "share_of_atoms": 0.611, "formation_energy_eV_per_atom": -0.573, "structure_is_from": "the Materials Project"}, {"formula": "V3Si", "space_group": "Pm-3n", "share_of_atoms": 0.389, "formation_energy_eV_per_atom": -0.509, "structure_is_from": "the Materials Project"}], "energy_above_that_mixture_meV_per_atom": -74}, "measured": ["Measured at an unlisted temperature: a = 9.429 Å and c = 4.756 Å (Acta Chemica Scandinavica 9, 1107, 1955; COD 1539602). The relaxed volume is 2.9% smaller. In the measured cell, the relaxed fractional coordinates put every atom within 0.06 Å of its measured place.", "The measured enthalpy of formation is −0.612 ± 0.021 eV per atom, taken here to be of the form with space group I4/mcm (quoted by Hou et al., Zeitschrift für Naturforschung A, 2016).", "The measured longitudinal speed of sound is 7.82 km/s, by ultrasonic measurement (quoted by Hou et al., Zeitschrift für Naturforschung A, 2016).", "The measured transverse speed of sound is 4.38 km/s, by ultrasonic measurement (quoted by Hou et al., Zeitschrift für Naturforschung A, 2016).", "The measured melting point is 2283 K (quoted by Roy, arXiv:1805.10861, 2018).", "The measured linear thermal expansion is 11.7 × 10⁻⁶/K, along c, from 298 to 1,273 K, by x-ray diffraction, on an arc-melted, annealed sample (Rodrigues et al., Intermetallics, 2009). Expansion usually quickens as a crystal warms, so a value that takes in higher temperatures tends to lie above the one at 300 K.", "The measured linear thermal expansion is 9.3 × 10⁻⁶/K, in the basal plane, from 298 to 1,273 K, by x-ray diffraction, on an arc-melted, annealed sample (Rodrigues et al., Intermetallics, 2009). Expansion usually quickens as a crystal warms, so a value that takes in higher temperatures tends to lie above the one at 300 K.", "A measured enthalpy of formation is usually for about 298 K, and from the elements in their standard states. It includes zero-point motion and the heat that the compound and its elements take up from 0 K, which a calculated formation energy leaves out.", "Measured: band gap 0 eV (metallic, no gap).", "Measured: density 5.27 g/cm³.", "Measured: formation enthalpy -94 kcal/mol, or -0.51 eV/atom (298 K).", "Measured: formation enthalpy -110.5 kcal/mol (298 K).", "Measured: formation enthalpy -472 kJ/mol (powder, calorimetry).", "Measured: volume 13.21 Å³/atom (diffraction)."], "notes_on_the_results": {"notes": ["Another structure of this formula, one from the Materials Project in space group I4/mcm too but with its atoms arranged differently, lies 35 meV per atom above the crystal.", "No lower state came from starting with parallel or opposed spins."]}, "run_times": {"relaxation_and_ground_state": ["r²SCAN single point, 6 runs (16 atoms): from 15 s (160 k-points, light settings) to 1.7 min (160 k-points, spin-polarised, light settings) on 4 vCPUs, summing to 4.7 min.", "r²SCAN single point, 10 runs: from 14 s (16 atoms, 648 k-points) to 51 s (16 atoms, 160 k-points, spin-polarised, light settings) on 16 vCPUs, summing to 4.6 min.", "r²SCAN relaxation (16 atoms, 180 k-points, 5 steps): 14 s on 16 vCPUs (AMD EPYC).", "r²SCAN single point with band energies (16 atoms, 320 k-points, bands at 129 k-points): 9 s on 16 vCPUs (AMD EPYC).", "Together these used 99 vCPU-minutes."]}}